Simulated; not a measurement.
{"formula": "LaPdSb2", "space_group": "P4/nmm", "property": "electric field gradients and quadrupole couplings", "method": {"name": "r²SCAN+rVV10", "program": "our DFT code", "known_error": "In our tests on 74 crystals, 83 quadrupole couplings of various elements lay typically 10% from the measured ones, and within 25% four times in five, though small ones can be far off."}, "notes": ["The gradients are for atoms at rest. Vzz is the tensor's principal value of largest size. A coupling is the size of eQVzz/h, for the isotope's tabulated quadrupole moment Q (Stone, IAEA, INDC(NDS)-0833, 2021). A site's number counts its element's sites in the structure's order.", "Spin–orbit coupling is left out, which can move the gradients at and beside Sb. In our tests it moved some heavy elements' by next to nothing, and Bi's in Bi₂Se₃ by over half.", "The gradient at Pd is what is left of large parts that cancel. In our repeats of gradients over 0.3 × 10²¹ V/m² that passed our other checks, our DFT code's and VASP's sizes differed by over a quarter at 3 of 36 sites of Pd and 12 of 55 of Pt."], "caution": "Some of these results are doubtful; see the notes after them.", "values": {"sites": {"La": {"Vzz_1e21_V_per_m2": -2.25, "asymmetry": 0.0, "isotope": "139La", "quadrupole_coupling_size_MHz": 11.2, "highest_NQR_line_MHz": 2.41}, "Pd": {"Vzz_1e21_V_per_m2": 2.96, "asymmetry": 0.0, "isotope": "105Pd", "quadrupole_coupling_size_MHz": 47.3, "highest_NQR_line_MHz": 14.2}, "Sb1": {"Vzz_1e21_V_per_m2": -39.7, "asymmetry": 0.0, "Vzz_axis": "along c", "isotope": "121Sb", "quadrupole_coupling_size_MHz": 521, "highest_NQR_line_MHz": 156}, "Sb2": {"Vzz_1e21_V_per_m2": 9.28, "asymmetry": 0.0, "Vzz_axis": "along c", "isotope": "121Sb", "quadrupole_coupling_size_MHz": 122, "highest_NQR_line_MHz": 36.6}}}, "structure": {"origin_choice": 2, "cell": {"a": 4.502, "c": 10.105}, "sites": [["La", "2c", 0.25, 0.25, 0.2492], ["Pd", "2a", 0.75, 0.25, 0], ["Sb", "2b", 0.75, 0.25, 0.5], ["Sb", "2c", 0.25, 0.25, 0.8557]], "relaxed_in": "r²SCAN+rVV10", "starting_structure": "a calculated one from the Materials Project"}, "ground_state": {"method": "r²SCAN+rVV10", "program": "our DFT code", "energy_above_hull_meV_per_atom": 10, "magnetic_order": "none"}, "notes_on_the_results": {"notes": ["By Löwdin's projections, Sb1's p orbital along the axis of Vzz holds 1.38 electrons, and the two across it 1.00 each on average; Sb2's p orbital along the axis of Vzz holds 1.15 electrons, and the two across it 1.21 each on average. These counts move charge from anions to cations, so they compare only between sites with like neighbours, and to about 0.03 electron. In our tests such counts followed large changes of a gradient, but not always those of about 10%.", "At La and Pd, a coarser mesh of k-points may change the gradient by up to a quarter, or by 0.04 × 10²¹ V/m² where it is small."]}, "run_times": {"this_property": ["Our DFT code, r²SCAN+rVV10 single point with electric field gradients, 2 runs (8 atoms): 9 s (968 k-points) and 17 s (1,960 k-points) on 16 vCPUs (AMD EPYC).", "Our DFT code, r²SCAN+rVV10 single point (8 atoms, 432 k-points): 24 s on 4 vCPUs (Intel Xeon).", "Together these used 8.5 vCPU-minutes."]}}